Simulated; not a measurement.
{"formula": "C12H10Cl3NO3S", "space_group": "P2_1/m", "property": "orbital make-up of the electronic states", "method": {"name": "r²SCAN+rVV10, with Löwdin's projections of the states", "program": "our DFT code", "known_error": "In our tests on 61 crystals, our DFT code and VASP agreed within 0.05 eV on a centre and 1 point on a share nine times in ten, but another choice of orbitals often changes a share by 10 to 60% of itself, and typically moves a centre by 0.1 eV, or by 0.3 for an early metal's d and 0.7 for a metal's p."}, "notes": ["Our DFT code projects the states on free atoms' orbitals, made orthogonal by Löwdin's method, and our own script averages over energy, so counts and shares are approximate.", "A shell's centre is the mean energy of the middle 80% of its filled states, over all its element's atoms, and its marks are the means around their 10% and 90% points. Its count includes its share of the bonds, so a formally empty shell has one too.", "What a shell has below the lowest energy that is counted, as in the 2s bands of N, O and F, is left out, so its count can be short.", "Energies are from the valence-band top, and states are counted down to −12 eV. A shell may have gaps between its marks, so its centre is a mean and needn't be a level. Weight in a distant band can pull a mark far out, and the centre too.", "The shares of the highest filled and the lowest empty state are means over any states that are degenerate with them. Those within 0.3 eV can differ, since a flatter band nearby can outweigh that state.", "The rest of the states lies in shells that aren't named, such as most elements' outer s, or in no orbital, as between the atoms.", "The remaining notes are on the crystal's structure and ground state.", "In a crystal of molecules, the gap in r²SCAN+rVV10 was typically 35 to 45% narrower than by G₀W₀ in our tests."], "values": {"filled_shells": {"C 2p": {"electrons_per_atom": 2.8, "centre_eV": -4.65, "lower_mark_eV": -9.4, "upper_mark_eV": -0.7}, "H 1s": {"electrons_per_atom": 0.6, "centre_eV": -6.2, "lower_mark_eV": -9.9, "upper_mark_eV": -3.3}, "O 2p": {"electrons_per_atom": 4.9, "centre_eV": -3.01, "lower_mark_eV": -7.0, "upper_mark_eV": -0.8}, "N 2p": {"electrons_per_atom": 4.0, "centre_eV": -7.54, "lower_mark_eV": -9.8, "upper_mark_eV": -4.4}, "S 3p": {"electrons_per_atom": 1.5, "centre_eV": -6.59, "lower_mark_eV": -9.9, "upper_mark_eV": -4.1}, "Cl 3p": {"electrons_per_atom": 5.1, "centre_eV": -2.98, "lower_mark_eV": -6.4, "upper_mark_eV": -1.2}}, "shares_within_0.3_eV_of_the_valence_band_top_percent": {"C 2p": 64, "Cl 3p": 29, "O 2p": 6, "the rest": 1}, "shares_within_0.3_eV_of_the_conduction_band_bottom_percent": {"C 2p": 87, "Cl 3p": 3, "O 2p": 1, "S 3p": 1, "H 1s": 1, "the rest": 8}, "shares_of_the_highest_filled_state_percent": {"C 2p": 60, "Cl 3p": 38, "O 2p": 1, "the rest": 1}, "shares_of_the_lowest_empty_state_percent": {"C 2p": 86, "Cl 3p": 5, "H 1s": 1, "O 2p": 1, "the rest": 7}}, "structure": {"cell": {"a": 9.762, "b": 6.541, "c": 10.756, "beta": 95.49}, "sites": [["C", "2e", -0.0054, 0.25, 0.03], ["C", "2e", 0.0564, 0.25, 0.9189], ["C", "2e", 0.2897, 0.25, 0.3848], ["C", "2e", 0.3476, 0.25, 0.2715], ["C", "2e", 0.3699, 0.25, 0.4983], ["C", "2e", 0.4897, 0.25, 0.2723], ["C", "2e", 0.5121, 0.25, 0.4981], ["C", "2e", 0.5712, 0.25, 0.3858], ["C", "2e", 0.7727, 0.25, 0.9151], ["C", "2e", 0.8322, 0.25, 0.8031], ["C", "2e", 0.8525, 0.25, 0.0291], ["C", "2e", 0.9747, 0.25, 0.8054], ["H", "2e", 0.0577, 0.25, 0.1184], ["H", "2e", 0.2833, 0.25, 0.1838], ["H", "2e", 0.3233, 0.25, 0.5855], ["H", "2e", 0.5363, 0.25, 0.1848], ["H", "2e", 0.5764, 0.25, 0.5859], ["H", "2e", 0.7702, 0.25, 0.7142], ["H", "2e", 0.8056, 0.25, 0.1162], ["H", "2e", 0.9605, 0.25, 0.6138], ["H", "4f", 0.0992, 0.1215, 0.6805], ["O", "2e", 0.8094, 0.25, 0.5138], ["O", "4f", 0.2155, 0.5656, 0.6851], ["N", "2e", 0.0364, 0.25, 0.6881], ["S", "2e", 0.752, 0.25, 0.3834], ["Cl", "2e", 0.1112, 0.25, 0.3832], ["Cl", "2e", 0.2335, 0.25, 0.9223], ["Cl", "2e", 0.5948, 0.25, 0.9115]], "relaxed_in": "r²SCAN+rVV10", "starting_structure": "a measured one from the Crystallography Open Database"}, "ground_state": {"method": "r²SCAN+rVV10", "program": "our DFT code", "energy_above_hull_meV_per_atom": 254, "magnetic_order": "none"}, "notes_on_the_results": {"notes": ["The remaining notes are on the crystal's structure and ground state.", "Its volume ends 5% smaller than in the measured structure from which it began. The calculation leaves out thermal and zero-point expansion."]}, "run_times": {"this_property": ["Our DFT code, r²SCAN+rVV10 single point with density of states (60 atoms, 36 k-points, 324-point k-mesh for the density of states): 89 s on 16 vCPUs (AMD EPYC)."]}}